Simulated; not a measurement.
{"formula": "TlCuThSe3", "space_group": "Cmcm", "property": "orbital make-up of the electronic states", "method": {"name": "r²SCAN+rVV10, with Löwdin's projections of the states", "program": "our DFT code", "known_error": "In our tests on 61 crystals, our DFT code and VASP agreed within 0.05 eV on a centre and 1 point on a share nine times in ten, but another choice of orbitals often changes a share by 10 to 60% of itself, and typically moves a centre by 0.1 eV, or by 0.3 for an early metal's d and 0.7 for a metal's p."}, "notes": ["Our DFT code projects the states on free atoms' orbitals, made orthogonal by Löwdin's method, and our own script averages over energy, so counts and shares are approximate.", "A shell's centre is the mean energy of the middle 80% of its filled states, over all its element's atoms, and its marks are the means around their 10% and 90% points. Its count includes its share of the bonds, so a formally empty shell has one too.", "Energies are from the valence-band top, and states are counted down to −12 eV, or −17 for Tl 6s, Tl 6p, Th 6d and Se 4p. A shell may have gaps between its marks, so its centre is a mean and needn't be a level. Weight in a distant band can pull a mark far out, and the centre too.", "The shares of the highest filled and the lowest empty state are means over any states that are degenerate with them. Those within 0.3 eV can differ, since a flatter band nearby can outweigh that state.", "In reality the 5f states of Th are much changed by spin–orbit coupling and by correlation, which are left out, so their figures are only a rough guide.", "The rest of the states lies in shells that aren't named, such as most elements' outer s, or in no orbital, as between the atoms. Most metals' empty p shells aren't projected on, so their neighbours' counts and shares take in part of that weight.", "The d shell of Th is wide enough to take in part of the neighbours' states, so its weight in the filled states can be too high.", "The f shell of Th is empty in the free atom, so its count is mixed in from other states, and its weight in the filled states depends much on the projection.", "r²SCAN puts the empty f levels of Th too low, so their share of the lowest empty states can be too high.", "These states are calculated without spin–orbit coupling, which would split Se 4p, Th 5f, Th 6d and Tl 6p.", "The remaining notes are on the crystal's structure and ground state.", "r²SCAN+rVV10 puts Cu's and Ag's filled d levels too high, so such a compound's gap is typically 0.6 to 1.1 eV too narrow, and can close."], "structure": {"cell": {"a": 4.173, "b": 14.232, "c": 10.887}, "sites": [["Tl", "4c", 0, 0.2518, 0.25], ["Cu", "4c", 0, 0.5343, 0.25], ["Th", "4a", 0, 0, 0], ["Se", "4c", 0, 0.9328, 0.25], ["Se", "8f", 0, 0.367, 0.5664]], "relaxed_in": "r²SCAN+rVV10", "starting_structure": "a measured one from the Crystallography Open Database"}, "values": {"filled_shells": {"Tl 6s": {"electrons_per_atom": 1.9, "centre_eV": -4.44, "lower_mark_eV": -5.7, "upper_mark_eV": -1.4}, "Tl 6p": {"electrons_per_atom": 0.9, "centre_eV": null, "lower_mark_eV": null, "upper_mark_eV": -1.1}, "Cu 3d": {"electrons_per_atom": 9.7, "centre_eV": -1.76, "lower_mark_eV": -3.0, "upper_mark_eV": -0.6}, "Th 6d": {"electrons_per_atom": 2.4, "centre_eV": null, "lower_mark_eV": null, "upper_mark_eV": -1.0}, "Th 5f": {"electrons_per_atom": 0.6, "centre_eV": -1.41, "lower_mark_eV": -3.4, "upper_mark_eV": -0.4}, "Se 4p": {"electrons_per_atom": 4.5, "centre_eV": -2.43, "lower_mark_eV": -4.3, "upper_mark_eV": -0.7}}, "shares_within_0.3_eV_of_the_valence_band_top_percent": {"Se 4p": 49, "Cu 3d": 34, "Th 5f": 6, "Tl 6s": 6, "Th 6d": 2, "Tl 6p": 1, "the rest": 2}, "shares_within_0.3_eV_of_the_conduction_band_bottom_percent": {"Th 6d": 60, "Th 5f": 12, "Se 4p": 11, "Tl 6p": 6, "Cu 3d": 1, "the rest": 9}, "shares_of_the_highest_filled_state_percent": {"Se 4p": 48, "Cu 3d": 29, "Tl 6s": 14, "Th 5f": 6, "Tl 6p": 1, "the rest": 2}, "shares_of_the_lowest_empty_state_percent": {"Th 6d": 67, "Se 4p": 13, "Tl 6p": 4, "Cu 3d": 2, "the rest": 14}}, "ground_state": {"method": "r²SCAN+rVV10", "program": "our DFT code", "energy_above_hull_meV_per_atom": 0, "magnetic_order": "none"}, "notes_on_the_results": {"notes": ["Part of Tl 6p lies far down, among the s bands, which pull its lower mark down to −12.5 eV, and can pull its centre too, which comes out at −4.29 eV, so neither is given as a value.", "Part of Th 6d lies far down, among the s bands, which pull its lower mark down to −11.7 eV, and can pull its centre too, which comes out at −3.62 eV, so neither is given as a value."]}, "run_times": {"this_property": ["Our DFT code, r²SCAN+rVV10 single point with density of states (12 atoms, 108 k-points, 980-point k-mesh for the density of states): 41 s on 16 vCPUs (AMD EPYC)."]}}